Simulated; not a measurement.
{"formula": "NaNiCl4", "space_group": "P-1", "property": "relaxed structure and formation energy", "method": {"name": "r²SCAN+U+rVV10 (U = 2.4 eV on Ni)", "program": "dft", "known_error": "On oxides and halides with a U in our tests, it missed measured formation enthalpies by 0.03 eV per atom and volumes by 2% on average. Its competing phases and elements may have used any of our builds. Put on one zero, their energies agreed within 0.13 meV per atom in nine of ten, but about one magnetic run in fifty ended in another state."}, "notes": ["A learned potential took the relaxation's first steps, and DFT finished it. No distortion of lower symmetry was looked for, except any that an order of spins or orbitals brings, so the crystal may be unstable against one.", "The hull is built from a list of measured and predicted phases of these elements, in the same method. Most of those were relaxed by a learned potential and then loosely by DFT, which in a few left the potential's cell as it was.", "The energies of the metals with a U, and of O₂, F₂ and Cl₂, each have a shift that is fitted to measured formation enthalpies.", "A label such as Cl1 counts that element's sites, in the structure's order.", "The formation energy is relative to bcc Na, Ni's fitted energy and Cl₂'s fitted energy.", "Its gap is called direct or indirect in the zone of the magnetic cell, which is twice as large as the crystal's primitive cell and folds its bands.", "In our tests on five chlorides and bromides, the gap in r²SCAN with a U was up to 1.5 eV too narrow.", "r²SCAN+U+rVV10 can choose the wrong magnetic order, or give one to a crystal that really has none."], "caution": "Some of these results are doubtful; see the notes after them.", "values": {"formation_energy_eV_per_atom": -1.085, "energy_above_hull_meV_per_atom": 132, "band_gap_eV": 0.38, "gap_is_direct": true, "least_direct_gap_eV": 0.38, "density_g_per_cm3": 2.85, "volume_Å3_per_atom": 21.74, "magnetic_order": "antiferromagnetic", "kind_of_order_is_decided_in_this_method": true, "net_moment_μB_per_formula_unit": 0.0, "dimensions_of_bonding": 2, "is_polar": false, "nearest_neighbours_Å": {"Ni–Cl": 2.24, "Na–Cl": 2.73}, "neighbours": {"Na": "6 Cl (4 at 2.73 and 2 at 2.75 Å) [NaCl₆ octahedron, angles 72 to 108°]", "Ni": "6 Cl (2 at 2.24, 2 at 2.27 and 2 at 2.56 Å) [NiCl₆ octahedron, uneven bonds, angles 84 to 96°]", "Cl1": "2 Ni at 2.27 and 2.56 Å and 1 Na at 2.73 Å", "Cl2": "1 Ni at 2.24 Å and 2 Na at 2.73 and 2.75 Å"}, "shortest_distances_of_other_pairs_Å": {"Na–Na": 3.59, "Ni–Ni": 3.59, "Na–Ni": 3.8}, "lowest_mixture_of_other_formulas": [{"formula": "NiCl2", "space_group": "R-3m", "share_of_atoms": 0.5, "formation_energy_eV_per_atom": -1.039, "structure_is_from": "the Materials Project"}, {"formula": "NaCl", "space_group": "Fm-3m", "share_of_atoms": 0.333, "formation_energy_eV_per_atom": -2.091, "structure_is_from": "the Materials Project"}, {"formula": "Cl2", "share_of_atoms": 0.167}], "energy_above_that_mixture_meV_per_atom": 132}, "structure": {"cell": {"a": 3.588, "b": 5.81, "c": 6.701, "alpha": 107.06, "beta": 90.03, "gamma": 101.81}, "sites": [["Na", "1a", 0, 0, 0], ["Ni", "1f", 0.5, 0, 0.5], ["Cl", "2i", 0.1326, 0.2386, 0.4184], ["Cl", "2i", 0.4134, 0.7508, 0.1698]], "relaxed_in": "r²SCAN+U+rVV10 (U = 2.4 eV on Ni)", "before_relaxation": {"source": "a calculated one from the Alexandria database", "space_group": "P-1", "cell": {"a": 3.65, "b": 6.278, "c": 6.829, "alpha": 107.75, "beta": 90.19, "gamma": 100.49}, "sites": [["Na", "1a", 0, 0, 0], ["Ni", "1f", 0.5, 0, 0.5], ["Cl", "2i", 0.1328, 0.2225, 0.4295], ["Cl", "2i", 0.4283, 0.777, 0.174]]}}, "notes_on_the_results": {"notes": ["Through its 6 Cl, Na shares edges with 2 Na and 4 Ni. Through its 6 Cl, Ni shares edges with 4 Na and 2 Ni.", "The strongest bonds, judged by their lengths, form layers, and the shortest contact between those is Cl–Cl at 3.25 Å.", "Another structure of this formula, one built by analogy with a form of NaFeCl₄, in space group P2_12_12_1, lies 57 meV per atom above the crystal.", "Occupations of the d shells' natural orbitals, out of 1 for each spin, with U = 2.4 eV on Ni: Ni, majority 1.00 × 4, 0.78 and minority 1.00 × 2, 0.99, 0.37, 0.20.", "The electrons with a U may settle in several states, and this is the lowest that a search found in this cell."]}, "run_times": {"relaxation_and_ground_state": ["The learned potential PET-OMat, first guess at the structure, which DFT may not use (6 atoms): 6 s on 4 vCPUs (AMD EPYC).", "r²SCAN+U+rVV10 single point, 5 runs: from 9 s (6 atoms, 72 k-points, spin-polarised) to 16 s (12 atoms, 3×3×3 k-mesh, spin-polarised, light settings) on 4 vCPUs (Intel Xeon), summing to 61 s.", "r²SCAN+U+rVV10 single point, 22 runs (spin-polarised): from 4 s (6 atoms, 160 k-points, light settings) to 16 s (12 atoms, 108 k-points, light settings) on 16 vCPUs, summing to 3.2 min.", "r²SCAN+U+rVV10 search for the lowest filling of the orbitals, 2 runs (spin-polarised, light settings): 22 s (6 atoms, 20 k-points) and 25 s (12 atoms, 12 k-points) on 4 vCPUs (Intel Xeon).", "r²SCAN+U+rVV10 relaxation, 5 runs (spin-polarised): from 8 s (6 atoms, 324 k-points, 2 steps) to 21 s (12 atoms, 162 k-points, 3 steps) on 16 vCPUs, summing to 72 s.", "r²SCAN+U+rVV10 single point with band energies, 2 runs (12 atoms, 162 k-points, spin-polarised): 21 s (bands at 16 k-points) and 44 s (bands at 301 k-points) on 16 vCPUs (Intel Xeon).", "Together these used 96 vCPU-minutes."]}}